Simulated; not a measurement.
{"formula": "ScAl2F9", "space_group": "P-3m1", "property": "band gap", "method": {"name": "HSE06, without phonons or spin–orbit coupling, but for the values that name the coupling", "program": "dft"}, "values": {"band_gap_eV": 9.32, "gap_type": "indirect", "valence_top_at": "A", "conduction_bottom_at": "Γ", "least_direct_gap_eV": 9.35, "least_direct_gap_at": "M", "band_gap_with_spin_orbit_eV": 9.31}, "structure": {"cell": {"a": 5.269, "c": 6.531}, "sites": [["Sc", "1a", 0, 0, 0], ["Al", "2d", "1/3", "2/3", 0.3471], ["F", "3f", 0.5, 0, 0.5], ["F", "6i", 0.1749, 0.8251, 0.1843]], "relaxed_in": "r²SCAN", "starting_structure": "a calculated one, made by putting other elements into a structure from the Materials Project or the Crystallography Open Database and relaxing it with the learned potential PET-OMat"}, "ground_state": {"method": "r²SCAN", "program": "dft", "energy_above_hull_meV_per_atom": 15, "band_gap_eV": 7.45, "magnetic_order": "none"}, "notes_on_the_results": {"notes": ["The gap with spin–orbit coupling is HSE06's, less the 0.01 eV that the coupling takes from the gap in r²SCAN on this structure."], "on_the_method": {"known_error": "In our tests on 19 halides to which it gave over 6 eV, HSE06 was 2 eV narrower than the measured gap on average."}}, "run_times": {"this_property": ["HSE06 single point with band energies (12 atoms, 36 k-points, bands at 3 k-points): 11 s on 16 vCPUs (AMD EPYC).", "r²SCAN+SOC single point with band energies (12 atoms, 72 k-points, with a search for the band edges over many further k-points): 7 s on 16 vCPUs (AMD EPYC).", "Together these used 4.8 vCPU-minutes.", "Of these, the runs added for a study of the band edges with spin–orbit coupling (methods run: r²SCAN+SOC) used 1.9 vCPU-minutes.", "A calculation may also rest on runs that weren't added for it."]}}